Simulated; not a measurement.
{"formula": "Au2In", "space_group": "I4/mmm", "property": "relaxed structure and formation energy", "method": {"name": "r²SCAN", "program": "dft", "known_error": "On alloys and other crystals with few anions or none in our tests, it missed measured formation enthalpies by 0.05 eV per atom and volumes by 1.5% on average. Its competing phases and elements may have used any of our builds. Put on one zero, their energies agreed within 0.13 meV per atom in nine of ten, but about one magnetic run in fifty ended in another state."}, "notes": ["A learned potential took the relaxation's first steps, and DFT finished it. No distortion of lower symmetry was looked for, except any that an order of spins or orbitals brings, so the crystal may be unstable against one.", "The values with spin–orbit coupling rest on a further run, with no atom moved. All the others leave it out.", "The hull is built from a list of measured and predicted phases of these elements, in the same method. Most of those were relaxed by a learned potential and then loosely by DFT, which in a few left the potential's cell as it was.", "In our tests the cohesive energies of 22 transition metals missed by 0.4 eV per atom on average, and a compound carries its elements' errors in proportion.", "The states at the Fermi level are averaged over about 0.1 eV.", "The formation energy is relative to fcc Au and tetragonal In."], "structure": {"cell": {"a": 3.716, "c": 8.435}, "sites": [["Au", "4e", 0, 0, 0.3334], ["In", "2a", 0, 0, 0]], "relaxed_in": "r²SCAN", "before_relaxation": {"source": "a calculated one, made by putting other elements into a structure from the Materials Project or the Crystallography Open Database and relaxing it with the learned potential PET-OMat", "space_group": "I4/mmm", "cell": {"a": 3.732, "c": 8.603}, "sites": [["Au", "4e", 0, 0, 0.3335], ["In", "2a", 0, 0, 0]]}}, "values": {"formation_energy_eV_per_atom": -0.177, "energy_above_hull_meV_per_atom": 11, "cohesive_energy_eV_per_atom": 3.26, "band_gap_eV": 0.0, "states_at_fermi_level_per_eV_per_atom": 0.3, "unenhanced_sommerfeld_coefficient_mJ_per_K2_per_mol_of_atoms": 0.71, "density_g_per_cm3": 14.5, "volume_Å3_per_atom": 19.41, "magnetic_order": "none", "formation_energy_with_spin_orbit_eV_per_atom": -0.174, "band_gap_with_spin_orbit_eV": 0.0, "states_at_fermi_level_with_spin_orbit_per_eV_per_atom": 0.31, "dimensions_of_bonding": 3, "is_polar": false, "nearest_neighbours_Å": {"Au–Au": 2.81, "Au–In": 2.81}, "neighbours": {"Au": "5 Au (1 at 2.81 and 4 at 2.98 Å) and 5 In (1 at 2.81 and 4 at 2.98 Å)", "In": "10 Au (2 at 2.81 and 8 at 2.98 Å)"}, "shortest_distances_of_other_pairs_Å": {"In–In": 3.72}, "lowest_mixture_of_other_formulas": [{"formula": "Au10In3", "space_group": "P6_3/m", "share_of_atoms": 0.619, "formation_energy_eV_per_atom": -0.131, "structure_is_from": "the Materials Project"}, {"formula": "AuIn", "space_group": "Cmcm", "share_of_atoms": 0.381, "formation_energy_eV_per_atom": -0.28, "structure_is_from": "our own calculations"}], "energy_above_that_mixture_meV_per_atom": 11}, "notes_on_the_results": {"notes": ["The relaxed crystal is itself among the listed phases, one built by analogy with a form of Au₂Al.", "No lower state came from starting with parallel spins."]}, "run_times": {"relaxation_and_ground_state": ["The learned potential PET-MAD, first guess at the structure, which DFT may not use (3 atoms): 18 s on 4 vCPUs (AMD EPYC).", "r²SCAN single point, 4 runs (3 atoms): from 5 s (147 k-points, spin-polarised) to 7 s (600 k-points, spin-polarised, light settings) on 4 vCPUs (AMD EPYC), summing to 24 s.", "r²SCAN relaxation (3 atoms, 600 k-points, 5 steps): 10 s on 4 vCPUs (AMD EPYC).", "r²SCAN relaxation (3 atoms, 3,888 k-points, 5 steps): 8 s on 16 vCPUs (AMD EPYC).", "r²SCAN single point with band energies (3 atoms, 864 k-points, bands at 336 k-points): 11 s on 4 vCPUs (AMD EPYC).", "r²SCAN single point with density of states (3 atoms, 3,087 k-points): 16 s on 4 vCPUs (AMD EPYC).", "r²SCAN+SOC single point with density of states (3 atoms, 3,087 k-points): 14 s on 16 vCPUs (AMD EPYC).", "Together these used 11 vCPU-minutes."]}}